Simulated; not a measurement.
{"formula": "NiAu", "space_group": "P4/nmm", "property": "electric field gradients and quadrupole couplings", "method": {"name": "r²SCAN", "program": "our DFT code", "known_error": "These runs use our DFT code's usual PAW data, as the ground state did."}, "notes": ["The gradients are for atoms at rest. Vzz is the tensor's principal value of largest size. A coupling is the size of eQVzz/h, for the isotope's tabulated quadrupole moment Q (Stone, IAEA, INDC(NDS)-0833, 2021).", "Spin–orbit coupling is left out, which can move the gradients at and beside Au. In our tests it moved some heavy elements' by next to nothing, and Bi's in Bi₂Se₃ by over half.", "The gradients are those of the magnetic state, whose order, uneven filling of the orbitals or slight distortion can give a site a gradient or an asymmetry that the structure's symmetry forbids. Where it makes a site's atoms differ, the largest is given. An NQR line leaves out the hyperfine field of that order, which would split it.", "The remaining notes are on the crystal's structure and ground state.", "r²SCAN can give a metal moments that are too large, or that the real one lacks, and can choose the wrong order."], "caution": "Some of these results are doubtful; see the notes after them.", "values": {"sites": {"Ni": {"Vzz_1e21_V_per_m2": -1.88, "asymmetry": 0.0, "isotope": "61Ni", "quadrupole_coupling_size_MHz": 7.36, "highest_NQR_line_MHz": 3.68}, "Au": {"Vzz_1e21_V_per_m2": 2.33, "asymmetry": 0.0, "Vzz_axis": "along c", "isotope": "197Au", "quadrupole_coupling_size_MHz": 30.8, "highest_NQR_line_MHz": 15.4}}}, "structure": {"origin_choice": 2, "cell": {"a": 2.808, "c": 7.148}, "sites": [["Ni", "2c", 0.25, 0.25, 0.0933], ["Au", "2c", 0.25, 0.25, 0.6558]], "relaxed_in": "r²SCAN", "starting_structure": "a calculated one from the Alexandria database"}, "ground_state": {"method": "r²SCAN", "program": "our DFT code", "energy_above_hull_meV_per_atom": 87, "magnetic_order": "antiferromagnetic", "kind_of_order_is_decided_in_this_method": false}, "repeats": [{"of": "a calculation of field gradients", "report": ["Electric field gradients at Au, by VASP in r²SCAN, for the crystal at rest. Vzz is the tensor's principal value of largest size, in 10²¹ V/m², and η its asymmetry. C_Q is the size of eQVzz/h, for ¹⁹⁷Au, which has spin 3/2 and Q = +547 mb. Every atom is held where it was in our DFT code's calculation of the field gradients.", "Au: Vzz = +2.56 along c and η = 0, so ¹⁹⁷Au has C_Q = 33.9 MHz and its NQR line at 16.9 MHz.", "Vzz at other sites: Ni −1.74.", "Spin–orbit coupling is left out, which can move the gradients at and beside Au.", "The number of sites follows from the structure, which the repeat holds, so it isn't checked.", "In our repeats of about 150 crystals, VASP's gradients of over 10²¹ V/m² at Os to Hg differed in size from those of our DFT code by a median 19%, and were the larger four times in five."]}], "notes_on_the_results": {"notes": ["By Löwdin's projections in our DFT code, Au's d orbitals hold 9.74 electrons, and dxy + dx²−y² − (dxz + dyz)/2 − dz² is 0.00, with z along the axis of Vzz. These counts move charge from anions to cations, so they compare only between sites with like neighbours, and to about 0.03 electron. A positive imbalance makes Vzz more positive, but uneven p orbitals, which aren't counted, often outweigh it.", "The gradient at Au is less sure than the known error says. Those of linear gold(I) were 11 to 38% too small, and those of square-planar gold(III) up to 1.9 mm/s off, most of all where the measured one is near zero.", "The gradient at Ni is less sure than the known error says. In our repeats of gradients over 0.3 × 10²¹ V/m² that passed our other checks, our DFT code's and VASP's sizes differed by over a quarter at 17 of 48 sites of Ni, against 4% of the sites of most other elements.", "At Ni, a coarser mesh of k-points may change the gradient by up to a quarter, or by 0.04 × 10²¹ V/m² where it is small.", "The remaining notes are on the crystal's structure and ground state.", "The magnetic order is undecided, since the lowest states are too close to rank with confidence."]}, "run_times": {"this_property": ["Our DFT code, r²SCAN single point with electric field gradients (8 atoms, 3,528 k-points, spin-polarised): 64 s on 16 vCPUs (Intel Xeon).", "Our DFT code, r²SCAN single point with electric field gradients on a coarser k-mesh as a check (8 atoms, 1,536 k-points, spin-polarised): 55 s on 4 vCPUs (Intel Xeon).", "Our DFT code, r²SCAN single point (8 atoms, 1,944 k-points, spin-polarised): 44 s on 16 vCPUs (AMD EPYC).", "Together these used 32 vCPU-minutes."]}}